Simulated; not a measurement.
{"conductor": "TaP (TaAs type)", "space_group": "I4_1md (109)", "shape": "a free-standing (001) film whose faces are the two unlike sides of one cut, with the upper ending in Ta", "atoms_in_the_bare_cut's_repeat": "Ta14P14", "nominal_thickness_nm_at_r²SCAN's_lattice": 3.99, "series": ["The (001) films of TaP (TaAs type) whose faces are the two unlike sides of one cut, with the upper ending in Ta"], "about": "The ballistic conductance counts the channels that are open along the current, with the atoms at rest. It's the most that this perfect periodic structure could pass, with ideal contacts, and isn't a resistivity: a real line conducts far less once it's longer than a mean free path, and roughness can scatter its surface's states most.", "method": "Plane-wave PAW DFT in VASP, in r²SCAN, PBEsol, RPBE and PBEsol+SOC, at 450 eV, with the datasets P and Ta_pv, about 15 Å of vacuum and no dipole correction. The structure is r²SCAN's, and in PBEsol and RPBE it's scaled evenly to that method's own bulk volume, without being relaxed again. PBEsol+SOC adds spin–orbit coupling to PBEsol's converged potential, without further self-consistency. The self-consistent run, which gives the work function, has a Gaussian smearing of 0.06 eV, and k-points that span 60 Å or more. In its fixed potential we took the bands and their slopes at 324 k-points in r²SCAN. Our own script then continued each level linearly across its cell of that mesh, found the chemical potential at 300 K, and averaged the number of open channels over the electrons' energies. The bulk's values are calculated likewise, along the same direction, with our tests' finer mesh and shorter step, which may still leave them a few per cent too high. The nominal thickness is that of a layer that holds the conductor's atoms at the bulk's mean volume for an atom. The excess energy is at 0 K, over as much of the bulk crystal as its atoms make. 1 fΩ m² is 10⁻¹⁵ Ω m², and one quantum is 77.5 µS.", "structure_found_by": "It's a flat cut through the crystal. It keeps r²SCAN's bulk lattice along its plane, in the shortest repeat. PBEsol relaxed all its atoms, both as cut and from a shaken start with no symmetry. The shaken one ended no lower, to within 9 meV, so r²SCAN then relaxed the other. Longer repeats and other packings weren't searched, so it needn't be the lowest form, and a real film might reconstruct or break up. r²SCAN's relaxation has 0.1 eV of smearing, and k-points that span 40 Å or more. With those it also tried a start with parallel moments and one with mixed signs, and larger moments where a start didn't settle. The cell is 0.050 eV lower with moments, so it was relaxed again with them, and the other methods start from those. Each method's final run also started from larger moments, whose state is taken, with no further relaxation, if it's over 3 meV lower. Another magnetic order may be lower still.", "tests": "Our sums gave free electrons' exact conductance within 1% in one, two and three dimensions, but they can miscount at a node or a small gap, usually upwards, unless the mesh there is very fine. Several metals' bulk conductances are within about 1% of those that a second code, our DFT code, gave by another method, and CoSi's and CuAl2's within 3%. A finer mesh moved most tested bulks' by at most about 1%. In seven films, of Cu, Ru, Mo, NiAl, MoP, CoSi and NbAs, a cutoff of 600 eV, 5 Å more vacuum, denser k-points or a finer mesh for the bands moved r²SCAN's conductance by at most 1.1%, its excess energy by 0.4% and its work function by 0.03 eV (0.7%). ", "lab_check": "The conductance hasn't been checked against measurements. The work functions missed our check, on 24 clean faces of ten elements, in films of 1.5 nm or more, against Derry, Kern and Worth's recommended values (as arXiv:1902.07811 quotes them). On average r²SCAN's were 0.28 eV (5.9%) off, PBEsol's 0.20 eV (4.2%) and RPBE's 0.41 eV (8.7%), mostly too low, where our mark was 5%. Their changes between faces were 38 to 43% off, against a mark of 35%, though about 89% had the right sign.", "doubts": ["Some of these results are doubtful; see the notes after them."], "results": {"r²SCAN": {"ballistic_conductance_along": {"[100]": {"in_quanta_of_2e2_over_h_per_nm_of_width": 9.43, "per_area_of_the_cross_section_per_fOhm_m2": 0.183, "the_bulk's_per_fOhm_m2": 0.0484, "over_the_bulk's": 3.79, "quanta_with_the_chemical_potential_shifted_by_eV": {"-0.2": 16.0, "-0.1": 13.0, "+0.1": 7.62, "+0.2": 7.67}, "percent_in_the_up_spin": 51, "conductivity_over_the_bulk's_if_all_states_had_one_lifetime": 3.12}, "[010]": {"in_quanta_of_2e2_over_h_per_nm_of_width": 8.85, "per_area_of_the_cross_section_per_fOhm_m2": 0.172, "the_bulk's_per_fOhm_m2": 0.0484, "over_the_bulk's": 3.55, "quanta_with_the_chemical_potential_shifted_by_eV": {"-0.2": 14.6, "-0.1": 12.1, "+0.1": 6.5, "+0.2": 6.32}, "percent_in_the_up_spin": 52, "conductivity_over_the_bulk's_if_all_states_had_one_lifetime": 2.64}}, "density_of_states_at_the_chemical_potential_per_eV_and_atom_of_the_conductor": 0.156, "the_bulk's_density_of_states": 0.0328, "mean_of_the_two_faces'_work_functions_eV": 4.81, "excess_energy_eV_per_atom": 0.127, "excess_energy_per_nominal_surface_J_m2": 2.58, "moments_in_the_atoms'_spheres_muB": {"least": -0.02, "most": 0.57, "sum": 0.58}}, "PBEsol": {"lengths_scaled_by": 0.994, "ballistic_conductance_along": {"[100]": {"in_quanta_of_2e2_over_h_per_nm_of_width": 13.3, "per_area_of_the_cross_section_per_fOhm_m2": 0.26, "the_bulk's_per_fOhm_m2": 0.0482, "over_the_bulk's": 5.4, "quanta_with_the_chemical_potential_shifted_by_eV": {"-0.2": 18.1, "-0.1": 16.7, "+0.1": 10.4, "+0.2": 9.58}, "conductivity_over_the_bulk's_if_all_states_had_one_lifetime": 3.97}, "[010]": {"in_quanta_of_2e2_over_h_per_nm_of_width": 10.4, "per_area_of_the_cross_section_per_fOhm_m2": 0.203, "the_bulk's_per_fOhm_m2": 0.0482, "over_the_bulk's": 4.21, "quanta_with_the_chemical_potential_shifted_by_eV": {"-0.2": 16.4, "-0.1": 13.9, "+0.1": 8.44, "+0.2": 8.18}, "conductivity_over_the_bulk's_if_all_states_had_one_lifetime": 3.02}}, "density_of_states_at_the_chemical_potential_per_eV_and_atom_of_the_conductor": 0.219, "the_bulk's_density_of_states": 0.0335, "mean_of_the_two_faces'_work_functions_eV": 4.94, "excess_energy_eV_per_atom": 0.134, "excess_energy_per_nominal_surface_J_m2": 2.74, "moments_in_the_atoms'_spheres_muB": "none"}, "RPBE": {"lengths_scaled_by": 1.0073, "ballistic_conductance_along": {"[100]": {"in_quanta_of_2e2_over_h_per_nm_of_width": 10.0, "per_area_of_the_cross_section_per_fOhm_m2": 0.193, "the_bulk's_per_fOhm_m2": 0.0478, "over_the_bulk's": 4.04, "quanta_with_the_chemical_potential_shifted_by_eV": {"-0.2": 17.0, "-0.1": 13.5, "+0.1": 8.6, "+0.2": 8.42}, "percent_in_the_up_spin": 51, "conductivity_over_the_bulk's_if_all_states_had_one_lifetime": 3.2}, "[010]": {"in_quanta_of_2e2_over_h_per_nm_of_width": 9.44, "per_area_of_the_cross_section_per_fOhm_m2": 0.182, "the_bulk's_per_fOhm_m2": 0.0478, "over_the_bulk's": 3.81, "quanta_with_the_chemical_potential_shifted_by_eV": {"-0.2": 14.7, "-0.1": 12.6, "+0.1": 7.52, "+0.2": 6.67}, "percent_in_the_up_spin": 53, "conductivity_over_the_bulk's_if_all_states_had_one_lifetime": 2.79}}, "density_of_states_at_the_chemical_potential_per_eV_and_atom_of_the_conductor": 0.187, "the_bulk's_density_of_states": 0.036, "mean_of_the_two_faces'_work_functions_eV": 4.59, "excess_energy_eV_per_atom": 0.113, "excess_energy_per_nominal_surface_J_m2": 2.27, "moments_in_the_atoms'_spheres_muB": {"least": -0.02, "most": 0.48, "sum": 0.48}}, "PBEsol+SOC": {"lengths_scaled_by": 0.994, "ballistic_conductance_along": {"[100]": {"in_quanta_of_2e2_over_h_per_nm_of_width": 12.0, "per_area_of_the_cross_section_per_fOhm_m2": 0.234, "the_bulk's_per_fOhm_m2": 0.0333, "over_the_bulk's": 7.03, "quanta_with_the_chemical_potential_shifted_by_eV": {"-0.2": 16.2, "-0.1": 14.0, "+0.1": 9.39, "+0.2": 8.22}, "conductivity_over_the_bulk's_if_all_states_had_one_lifetime": 6.31}, "[010]": {"in_quanta_of_2e2_over_h_per_nm_of_width": 9.59, "per_area_of_the_cross_section_per_fOhm_m2": 0.187, "the_bulk's_per_fOhm_m2": 0.0333, "over_the_bulk's": 5.63, "quanta_with_the_chemical_potential_shifted_by_eV": {"-0.2": 15.0, "-0.1": 11.7, "+0.1": 7.72, "+0.2": 7.23}, "conductivity_over_the_bulk's_if_all_states_had_one_lifetime": 4.82}}, "density_of_states_at_the_chemical_potential_per_eV_and_atom_of_the_conductor": 0.223, "the_bulk's_density_of_states": 0.0335}}, "agreement_on_the_conductance_per_area": {"[100]": {"range_across_methods_as_percent_of_their_mean": 35, "it_is": "above the bulk's in every method"}, "[010]": {"range_across_methods_as_percent_of_their_mean": 17, "it_is": "above the bulk's in every method"}}, "inside_the_film": {"about": "In r²SCAN. The shares of the conductance along [100] weigh each state by its projections on the atoms' spheres, which favour d orbitals.", "layers": 28, "spacings_of_the_top_layers_in_the_bulk_and_here_A": [[0.949, 0.767], [1.901, 1.934], [0.949, 0.955]], "percent_of_the_conductance_by_layer_from_the_top": [["Ta", 26.9], ["P", 1.1], ["Ta", 11.0], ["P", 0.7], ["Ta", 6.7], ["P", 0.5], ["Ta", 3.7], ["P", 0.4], ["Ta", 2.5], ["P", 0.3], ["Ta", 2.2], ["P", 0.3], ["Ta", 2.4], ["P", 0.3], ["Ta", 2.1], ["P", 0.3], ["Ta", 2.3], ["P", 0.3], ["Ta", 2.4], ["P", 0.3], ["Ta", 3.7], ["P", 0.5], ["Ta", 4.3], ["P", 1.1], ["Ta", 6.8], ["P", 1.3], ["Ta", 9.6], ["P", 6.0]], "surface_states": {"about": "States with over three quarters of their weight within 5 Å of the outermost atoms. We haven't tested which of them are topological.", "percent_of_the_conductance": 45, "percent_of_the_atoms_that_lie_there": 29}}, "structure_in_r²SCAN": {"repeat_A": [[3.3248, 0.0, 0.0], [0.0, 3.3248, 0.0]], "currents'_directions": {"[100]": [1.0, 0.0, 0.0], "[010]": [0.0, -1.0, 0.0]}, "atoms_A": [["P", 0.0, 1.662, 7.478], ["Ta", 1.662, 0.0, 8.44], ["P", 1.662, 1.662, 10.35], ["Ta", 0.0, 0.0, 11.316], ["P", 1.662, 0.0, 13.215], ["Ta", 0.0, 1.662, 14.17], ["P", 0.0, 0.0, 16.07], ["Ta", 1.662, 1.662, 17.021], ["P", 0.0, 1.662, 18.921], ["Ta", 1.662, 0.0, 19.869], ["P", 1.662, 1.662, 21.768], ["Ta", 0.0, 0.0, 22.716], ["P", 1.662, 0.0, 24.615], ["Ta", 0.0, 1.662, 25.562], ["P", 0.0, 0.0, 27.461], ["Ta", 1.662, 1.662, 28.408], ["P", 0.0, 1.662, 30.307], ["Ta", 1.662, 0.0, 31.253], ["P", 1.662, 1.662, 33.152], ["Ta", 0.0, 0.0, 34.099], ["P", 1.662, 0.0, 35.997], ["Ta", 0.0, 1.662, 36.943], ["P", 0.0, 0.0, 38.841], ["Ta", 1.662, 1.662, 39.79], ["P", 0.0, 1.662, 41.684], ["Ta", 1.662, 0.0, 42.639], ["P", 1.662, 1.662, 44.573], ["Ta", 0.0, 0.0, 45.34]], "their_moments_muB": [0.0, 0.0, 0.0, 0.0, 0.0, 0.0, 0.0, 0.0, 0.0, 0.0, 0.0, 0.0, 0.0, 0.0, 0.0, 0.0, 0.0, 0.0, 0.0, 0.0, 0.0, 0.0, 0.0, 0.02, 0.0, 0.02, -0.03, 0.63]}, "notes_on_the_results": {"doubts": ["It has moments in r²SCAN, unlike the bulk in these runs. r²SCAN tends to overestimate a metal's moments, so they may be too large or spurious.", "The methods differ by over half on the largest moment, which is part of their spread."]}, "run_times": ["r²SCAN relaxation of a bulk crystal, in VASP, 2 runs (4 atoms): 54 to 181 s each on 16 vCPUs (AMD EPYC, Intel Xeon).", "r²SCAN bands of a bulk crystal, in VASP (4 atoms): 4,726 s on 32 vCPUs (Intel Xeon).", "PBEsol relaxation of a bulk crystal, in VASP, 2 runs (4 atoms): 17 to 97 s each on 16 vCPUs (AMD EPYC).", "PBEsol bands of a bulk crystal, in VASP (4 atoms): 1,688 s on 32 vCPUs (Intel Xeon).", "RPBE relaxation of a bulk crystal, in VASP, 2 runs (4 atoms): 16 to 93 s each on 16 vCPUs (AMD EPYC, Intel Xeon).", "RPBE bands of a bulk crystal, in VASP (4 atoms): 1,651 s on 32 vCPUs (Intel Xeon).", "PBEsol bands with spin–orbit coupling of a bulk crystal, in VASP (4 atoms): 15,539 s on 32 vCPUs (Intel Xeon).", "PBEsol relaxation of a film, in VASP, 2 runs (28 atoms): 2,994 to 3,696 s each on 32 vCPUs (AMD EPYC).", "r²SCAN relaxation of a film, in VASP, 2 runs (28 atoms): 11,907 to 15,951 s each on 32 vCPUs (AMD EPYC, Intel Xeon).", "r²SCAN single point of a film, in VASP, 4 runs (28 atoms): 10,817 to 19,059 s each on 32 vCPUs (Intel Xeon).", "single point or bands in VASP, with no result as it passed its time limit: 60,004 s on 32 vCPUs (AMD EPYC).", "r²SCAN bands of a film, in VASP (28 atoms): 34,634 s on 32 vCPUs (Intel Xeon).", "r²SCAN single point of a bulk crystal, in VASP (4 atoms): 94 s on 16 vCPUs (AMD EPYC).", "PBEsol bands of a film, in VASP (28 atoms): 28,839 s on 32 vCPUs (AMD EPYC).", "PBEsol single point of a film, in VASP (28 atoms): 6,113 s on 32 vCPUs (AMD EPYC).", "PBEsol single point of a bulk crystal, in VASP (4 atoms): 56 s on 16 vCPUs (Intel Xeon).", "RPBE bands of a film, in VASP (28 atoms): 9,122 s on 32 vCPUs (Intel Xeon).", "RPBE single point of a film, in VASP (28 atoms): 3,117 s on 32 vCPUs (AMD EPYC).", "RPBE single point of a bulk crystal, in VASP (4 atoms): 102 s on 16 vCPUs (AMD EPYC).", "PBEsol bands with spin–orbit coupling of a film, in VASP (28 atoms): 15,834 s on 32 vCPUs (AMD EPYC)."]}